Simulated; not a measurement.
{"formula": "CsLiZn2H6", "space_group": "C2/c", "property": "effective masses", "method": {"name": "r²SCAN without spin–orbit coupling or phonons, as the bare bands' conductivity masses, averaged over each edge's carriers at 300 K", "program": "The DFT code and BoltzTraP2 26.3.1", "known_error": "In our tests against HSE06 with spin–orbit coupling, r²SCAN's mean masses were 8% off for the electrons of 12 semiconductors and 13% off for the holes of nine, which were mostly too light."}, "notes": ["A carrier's mass is the harmonic mean over directions.", "The distance to the next band is the least at one k-point, among the states within 0.1 eV of the edge.", "Coordinates of k are in the reciprocal axes of the conventional cell.", "The remaining notes are on the crystal's structure and ground state.", "The gap in r²SCAN is typically 20 to 30% too narrow, by our tests."], "caution": "Some of these results are doubtful; see the notes after them.", "structure": {"cell": {"a": 9.942, "b": 13.39, "c": 5.11, "beta": 100.82}, "sites": [["Cs", "4e", 0, 0.205, 0.25], ["Li", "4e", 0, 0.5148, 0.25], ["Zn", "8f", 0.2472, 0.4319, 0.1185], ["H", "8f", 0.079, 0.4224, 0.057], ["H", "8f", 0.175, 0.1684, 0.7918], ["H", "8f", 0.2099, 0.0292, 0.1718]], "relaxed_in": "r²SCAN", "starting_structure": "a calculated one from the Alexandria database"}, "values": {"electron_mass_mₑ": 0.5, "electron_masses_by_direction_mₑ": {"along c": 0.27, "along b": 0.84, "normal to the bc plane": 0.91}, "electron_density_of_states_mass_mₑ": 0.66, "effective_density_of_conduction_states_at_300_K_per_cm3": 1.3e+19, "conduction_bottom_at": "zone-boundary point k = (0, 1, 0)", "distance_to_the_next_conduction_band_eV": 0.33, "hole_mass_mₑ": 1.5, "hole_masses_by_direction_mₑ": {"at 2° from the normal to the ab plane": 1.0, "along b": 1.2, "at 2° from a": 5.9}, "hole_density_of_states_mass_mₑ": 1.8, "effective_density_of_valence_states_at_300_K_per_cm3": 6.1e+19, "valence_top_at": "Γ", "distance_to_the_next_valence_band_eV": 0.39}, "ground_state": {"method": "r²SCAN", "program": "dft", "energy_above_hull_meV_per_atom": 14, "magnetic_order": "none"}, "notes_on_the_results": {"notes": ["HSE06 puts the conduction bottom near k = (0.18, 0.01, 0.38), so the electrons' masses may differ from these."]}, "run_times": {"this_property": ["r²SCAN single point with band energies, 6 runs (20 atoms, 36 k-points): from 4 s (bands at 54 k-points) to 15 s (bands at 258 k-points) on 16 vCPUs, summing to 51 s.", "BoltzTraP2, band interpolation and Boltzmann transport (20 atoms, 4 bands, 824 irreducible k-points): 26 s on 4 vCPUs (Intel Xeon).", "Together these used 15 vCPU-minutes."]}}